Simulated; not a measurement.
{"formula": "Rh2SnSb", "space_group": "Pmc2_1", "property": "Bader charges", "method": {"name": "r²SCAN, with Bader's analysis of the density", "program": "our DFT code", "known_error": "In our tests on over 100 crystals, our DFT code's and VASP's mean charges of an element differed by 0.01 e in the median, and by about 0.3 e at most, in perchlorates, where our DFT code's match a calculation with all the electrons."}, "notes": ["Sites are numbered by element in the order of the structure's list, and are given only where an element's atoms differ by 0.05 e or more.", "A Bader charge is not an oxidation state: in a salt it's usually smaller, and in an alloy it also counts how the atoms share the space.", "Our own script averages the atoms' charges, and gives any maximum of the density on a bond between two like atoms of a non-metal or metalloid to those atoms.", "Electrons between the atoms, as in an electride, count as an atom's unless the density has a maximum there.", "The values leave out spin–orbit coupling."], "structure": {"cell": {"a": 3.878, "b": 6.554, "c": 5.837}, "sites": [["Rh", "2a", 0, 0.0453, 0], ["Rh", "2b", 0.5, 0.4545, 0.0117], ["Sn", "2a", 0, 0.3392, 0.3052], ["Sb", "2b", 0.5, 0.1669, 0.703]], "relaxed_in": "r²SCAN", "starting_structure": "a calculated one from the Open Quantum Materials Database"}, "values": {"mean_charges_e": {"Rh": -0.58, "Sn": 0.71, "Sb": 0.44}, "charges_of_unlike_sites_e": {"Rh1": -0.53, "Rh2": -0.62}, "mean_basin_volumes_Å3": {"Rh": 18.3, "Sn": 17.8, "Sb": 19.8}}, "ground_state": {"method": "r²SCAN", "program": "our DFT code", "energy_above_hull_meV_per_atom": 0, "magnetic_order": "none"}, "run_times": {"this_property": ["Our DFT code, r²SCAN single point with Bader charges (8 atoms, 600 k-points): 56 s on 4 vCPUs (AMD EPYC)."]}}